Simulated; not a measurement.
{"subject": "Diffusion of one Pt adatom on Mo(100)", "series": ["Adatoms on Mo(100), in which the adatom changes", "Pt adatoms on metals' bcc (100) faces, in which the substrate's metal changes"], "substrate": "The cell has Mo₉₆ and one adatom, in 12.52 × 12.52 Å at 90°, and is 23.3 Å high. It was cut from the bcc crystal (a = 3.130 Å in PBEsol), and its lowest 32 atoms are held. The clean slab was relaxed in each semilocal method, also from one random shake, which found nothing lower by over 0.02 eV. No other reconstruction was tried, whatever the real face does.", "method": {"PBEsol": "Plane-wave PAW in the DFT code, with a cutoff of 420 eV (the middle of a smooth one), 3 × 3 k-points centred on Γ, Gaussian smearing of 0.15 eV extrapolated to zero, and a dipole correction. Sites and saddles were run without spin, unless a test of each found a lower magnetic state. Each site and saddle is converged to 0.03 eV/Å on DFT's own forces, and each saddle's DFT curvature along its path is negative or nearly zero, unless a doubt says otherwise. Forces had an SCF tolerance of 1e-6 eV an atom, which is looser than the default. Each energy had the default, and the program's search for lower electronic states. In a magnetic slab that search keeps the order of the slab's moments.", "r²SCAN+rVV10": "Converged in the same way at its own lattice constant (+0.4%), with a cutoff of 570 eV. Its points began at PBEsol's, and it had no search of its own for other sites or paths.", "RPBE": "Converged in the same way at its own lattice constant (+1.4%), with a cutoff of 420 eV. Its points began at PBEsol's, and it had no search of its own for other sites or paths.", "search": "The learned potential PET-MAD-S v1.6.0, corrected to this case's 57 PBEsol points, proposed the structures. From 9 unlike places it found 1 site and traced 2 paths between sites, and 3 exchanges with one surface atom, of which DFT followed the lowest if it came within about 0.6 eV of the hops. Every energy here is DFT's, but which sites a saddle joins, and the stability of each point in other directions, rest on that corrected potential.", "left_out": "The energies have no zero-point or thermal part, and no spin–orbit coupling. The cell is neutral, and the surface has no defects but those named."}, "known_errors": ["Against 87 measured barriers on flat faces, mostly of metals, r²SCAN+rVV10's median error is 26% (0.08 eV), more often too high than too low, which misses our mark of 20%. Between cases that share an adatom or a substrate and differ by over 0.1 eV, it has the right order in 169 of 186 pairs, with a mean error of 47% of the mean difference. The measurements have errors too, and those of different laboratories sometimes differ severalfold. On the 67 that all three have, the median errors are 25% in r²SCAN+rVV10, 26% in PBEsol and 19% in RPBE.", "Against 26 measured adsorption energies of metal atoms, nearly all on metals, r²SCAN+rVV10's median error is 26% (0.53 eV; always guessing the measured median gives 15%), and it binds too strongly in 21. That misses our mark of 10%.", "A harder search from other starts, begun on another potential, was made for 24 random cases of this sort. It changed none of 31 barriers by over 0.03 eV, and 2 more had a value in only one of the searches. Rearranged structures are only met by chance, and it met one over 0.1 eV below the usual search's lowest in 1 of those cases. In one its lowest site was 1.6 eV (20%) higher.", "In 15 random cases on flat metals, two more layers with a finer k-mesh and more vacuum changed barriers by a mean of 0.01 eV (2% of their mean size) and at most 0.03 eV, and adsorption energies by a mean of 0.04 eV (1% or less of their mean size) and at most 0.14 eV. In 1 case the larger cell gave no barrier. In one more the two cells' lowest sites were unlike structures, 2.8 eV apart.", "In 11 random cases on flat metals, a wider cell changed barriers by a mean of 0.01 eV (3% of their mean size) and at most 0.07 eV, and adsorption energies by a mean of 0.04 eV (1% of their mean size) and at most 0.11 eV. In one more the two cells' lowest sites were unlike structures, 1.1 eV apart."], "meanings": "An adsorption energy is from the clean slab and the free atom, and is negative where the atom binds. A barrier for hopping is the highest saddle on the lowest route that was found from the adatom's lowest site to a copy of it, less that site's energy. A structure counts as rearranged, and not as a site, if an atom of the slab has left its place, or if the adatom lies over 2 Å below where it would touch the slab from above (by covalent radii). In an exchange the adatom takes a surface atom's place, and that atom becomes the adatom. Its barrier also counts from the lowest site.", "doubts": ["Some of these results are doubtful; see the notes after them."], "energies_eV": {"barrier for hopping, in the easiest direction": {"PBEsol": 1.044, "r²SCAN+rVV10": 0.946, "RPBE": 0.695}, "barrier for hopping, in any other direction": {"PBEsol": 1.088, "r²SCAN+rVV10": 1.104, "RPBE": 0.727}, "barrier for exchange with a surface atom": {"PBEsol": 0.919, "r²SCAN+rVV10": 1.099, "RPBE": 0.955}, "adsorption energy": {"PBEsol": -7.34, "r²SCAN+rVV10": -7.024, "RPBE": -5.917}}, "agreement_between_methods": ["The barrier for hopping spans 0.349 eV among these 3 methods, or 39% of their mean size.", "The adsorption energy spans 1.423 eV among these 3 methods, or 21% of their mean size.", "Of the easiest hop and exchange, the easiest hop is lower in r²SCAN+rVV10 and RPBE, while exchange is lower in PBEsol.", "They agree on the sign of each energy that more than one of them gives."], "rates_per_second": {"about": "At 25, 100, 250 and 400 °C, for crossing one copy of that saddle from the site that its barrier counts from, by transition-state theory with no tunnelling or recrossing. Every method takes PBEsol's prefactors, which treat the adatom alone, on a held slab, as a quantum harmonic oscillator. The prefactors haven't been checked against measurements, and an error of 0.1 eV in a barrier changes a rate 49-fold at 25 °C and 5.6-fold at 400 °C.", "hopping, in the easiest direction": {"prefactor": "2.2e12, 2.2e12, 2.2e12, 2.2e12 (from vibrations of 2.4, 2.6 and 3.6 THz at the site, and 2.4 and 4.2 THz across the saddle)", "PBEsol": "5.0e-6, 1.8e-2, 1.9e2, 3.4e4", "r²SCAN+rVV10": "2.3e-4, 3.7e-1, 1.7e3, 1.8e5", "RPBE": "3.9e0, 9.1e2, 4.4e5, 1.4e7", "fastest_over_slowest": "7.9e5, 5.2e4, 2.3e3, 4.1e2"}, "hopping, in any other direction": {"prefactor": "2.1e12, 2.1e12, 2.1e12, 2.1e12 (from vibrations of 2.4, 2.6 and 3.6 THz at the site, and 2.3 and 4.5 THz across the saddle)", "PBEsol": "8.7e-7, 4.3e-3, 7.1e1, 1.5e4", "r²SCAN+rVV10": "4.7e-7, 2.6e-3, 5.0e1, 1.2e4", "RPBE": "1.1e0, 3.3e2, 2.1e5, 7.7e6", "fastest_over_slowest": "2.4e6, 1.2e5, 4.3e3, 6.6e2"}, "exchange with a surface atom": {"prefactor": "2.2e12, 2.2e12, 2.2e12, 2.2e12 (assumed to be that for hopping in the easiest direction, so these rates may be tenfold off or more)", "PBEsol": "6.5e-4, 8.5e-1, 3.1e3, 2.9e5", "r²SCAN+rVV10": "5.9e-7, 3.2e-3, 5.7e1, 1.3e4", "RPBE": "1.6e-4, 2.8e-1, 1.4e3, 1.6e5", "fastest_over_slowest": "1.1e3, 2.7e2, 54, 22"}}, "routes_in_PBEsol": {"barrier for hopping, in the easiest direction": "On the corrected potential the route has 2 moves, of 3.0 and 3.0 Å, and advances by (-3.1, 3.1) Å.", "barrier for hopping, in any other direction": "On the corrected potential the route has 2 moves, of 3.0 and 3.3 Å, and advances by (3.1, 3.1) Å.", "barrier for exchange with a surface atom": "On the corrected potential the Mo atom that is pushed out ends 4.7 Å from where the adatom was."}, "sites_and_saddles_in_PBEsol": {"lowest site": {"place": "a fourfold hollow", "nearest_neighbours_A": "1 Mo at 2.61, 1 Mo at 2.63, 2 Mo at 2.65, 1 Mo at 2.66", "height_over_the_clean_slab's_outermost_atom_A": 1.19, "most_displaced_atom_of_the_slab": "Mo, by 0.26 Å", "adatom's_Bader_charge_e": -1.04, "adatom's_Hirshfeld_moment_muB": 0.0, "change_in_the_work_function_eV": 0.17, "atoms_around_the_adatom_A": "Pt 0.00 0.00 0.00; Mo 1.67 1.67 -1.12; Mo -0.08 -0.09 -2.63; Mo -1.78 1.59 -1.15; Mo 1.59 -1.79 -1.15; Mo -1.68 -1.69 -1.18; Mo -0.08 3.03 -2.62; Mo 3.04 -0.09 -2.62; Mo -3.19 -0.09 -2.58; Mo -0.08 -3.20 -2.58"}, "saddle of the hop in the easiest direction": {"energy_over_the_lowest_site_eV": 1.044, "place": "a bridge", "nearest_neighbours_A": "2 Mo at 2.47", "height_over_the_clean_slab's_outermost_atom_A": 1.94, "most_displaced_atom_of_the_slab": "Mo, by 0.14 Å", "adatom's_Bader_charge_e": -0.75, "adatom's_Hirshfeld_moment_muB": 0.0, "change_in_the_work_function_eV": 0.06, "adatom's_rough_share_of_the_motion_along_the_path": 0.95, "atoms_around_the_adatom_A": "Pt 0.00 0.00 0.00; Mo 1.58 0.11 -1.90; Mo -1.58 -0.11 -1.89; Mo -1.42 -2.85 -1.90; Mo 1.42 2.85 -1.90; Mo -0.02 1.57 -3.43; Mo 0.02 -1.57 -3.43; Mo -1.41 3.24 -1.94; Mo 1.41 -3.24 -1.94"}, "saddle of the hop in another direction": {"energy_over_the_lowest_site_eV": 1.088, "place": "a bridge", "nearest_neighbours_A": "2 Mo at 2.45", "height_over_the_clean_slab's_outermost_atom_A": 2.06, "most_displaced_atom_of_the_slab": "Mo, by 0.24 Å", "adatom's_Bader_charge_e": -0.73, "adatom's_Hirshfeld_moment_muB": 0.0, "change_in_the_work_function_eV": 0.02, "adatom's_rough_share_of_the_motion_along_the_path": 0.97, "atoms_around_the_adatom_A": "Pt 0.00 0.00 0.00; Mo -0.13 1.44 -1.98; Mo 0.13 -1.44 -1.98; Mo 1.59 0.01 -3.51; Mo -1.59 -0.02 -3.51; Mo -2.85 1.70 -2.02; Mo 2.85 -1.70 -2.02; Mo 3.14 1.53 -2.09; Mo -3.14 -1.53 -2.09"}, "saddle of the exchange": {"energy_over_the_lowest_site_eV": 0.919, "nearest_neighbours_A": "1 Mo at 2.54, 1 Mo at 2.57, 2 Mo at 2.68, 1 Mo at 3.04", "height_over_the_clean_slab's_outermost_atom_A": 0.63, "most_displaced_atom_of_the_slab": "Mo, by 2.03 Å, with its neighbours 1 Mo at 2.39, 1 Pt at 2.54, 2 Mo at 2.55, 1 Mo at 2.81 Å", "adatom's_Bader_charge_e": -0.96, "adatom's_Hirshfeld_moment_muB": 0.0, "change_in_the_work_function_eV": 0.1, "adatom's_rough_share_of_the_motion_along_the_path": 0.58, "atoms_around_the_adatom_A": "Pt 0.00 0.00 0.00; Mo -1.80 -1.79 0.14; Mo 1.01 1.01 -2.14; Mo 2.53 -0.60 -0.65; Mo -0.60 2.53 -0.65; Mo 0.91 -2.13 -1.97; Mo -2.14 0.92 -1.97; Mo 2.49 2.49 -0.67; Mo -0.61 -0.60 -3.64; Mo -2.21 -2.21 -2.18; Mo -0.54 -3.89 -0.56; Mo -3.90 -0.53 -0.56"}, "end of the exchange": {"nearest_neighbours_A": "2 Mo at 2.69, 1 Mo at 2.70, 1 Mo at 2.71, 1 Mo at 2.75, 1 Mo at 3.00, 1 Mo at 3.01, 3 Mo at 3.03", "height_over_the_clean_slab's_outermost_atom_A": 0.05, "most_displaced_atom_of_the_slab": "Mo, by 2.95 Å, with its neighbours 1 Mo at 2.41, 2 Mo at 2.47 Å", "place": "in the place of the atom that it pushed out", "adatom's_Bader_charge_e": -1.05, "adatom's_Hirshfeld_moment_muB": 0.0, "change_in_the_work_function_eV": -0.23, "atoms_around_the_adatom_A": "Pt 0.00 0.00 0.00; Mo -1.59 1.61 -1.46; Mo 1.61 -1.59 -1.46; Mo 1.61 1.61 -1.45; Mo -1.57 -1.57 -1.54; Mo -1.70 -1.70 1.35; Mo -0.01 3.00 -0.08; Mo 3.00 -0.01 -0.08; Mo 0.01 0.00 -3.03; Mo -0.12 -3.03 -0.01; Mo -3.03 -0.12 -0.01"}}, "clean_surface": {"work_function_eV": {"PBEsol": 4.1, "r²SCAN+rVV10": 4.1, "RPBE": 3.81}, "top_layer's_d_band_centre_from_the_Fermi_level_eV": {"PBEsol": {"Mo": -0.02}}, "largest_Hirshfeld_moment_of_an_atom_muB": {"PBEsol": 0.0, "r²SCAN+rVV10": 0.7, "RPBE": 0.0}}, "free_atom": {"moment_muB": {"PBEsol": 2.0, "r²SCAN+rVV10": 2.0, "RPBE": 2.0}, "has_fractional_occupations_in": ["PBEsol"]}, "notes_on_the_results": {"doubts": ["PBEsol converged on a lower saddle than the one given, which the search's last paths don't include, so it may have missed a lower route.", "At the saddle of the exchange an atom far from the adatom has moved by 0.4 Å, so its energy probably depends on the cell's size.", "The clean slab is magnetic in r²SCAN+rVV10 (up to 0.70 μB on an atom), but not in PBEsol and RPBE. That magnetism may be an error of the functional, which its values then carry."]}, "run_times": ["r²SCAN+rVV10 relaxation of a bulk metal in the DFT code (1 atoms): 9 s on 8 vCPUs (AMD EPYC).", "r²SCAN+rVV10 relaxation of a clean slab (96 atoms): 3,451 s on 16 vCPUs (AMD EPYC).", "PBEsol relaxation of a bulk metal in the DFT code (1 atoms): 7 s on 8 vCPUs (AMD EPYC).", "PBEsol relaxation of a clean slab, 2 runs (96 atoms): 278 to 531 s each on 16 vCPUs (AMD EPYC).", "search for sites and paths on the learned potential PET-MAD-S v1.6.0 (97 atoms): 277 s on 8 vCPUs (AMD EPYC).", "PBEsol single points that steer the search in the DFT code, 8 runs (97 atoms): 101 to 438 s each on 16 vCPUs (AMD EPYC, AMD EPYC 9755, Intel Xeon, Intel Xeon 6975P-C).", "search for sites and paths on the learned potential PET-MAD-S v1.6.0, corrected to the DFT points so far, 3 runs (97 atoms): 204 to 2,176 s each on 8 vCPUs (AMD EPYC).", "search for sites and paths on the learned potential PET-MAD-S v1.6.0, corrected to the DFT points so far (97 atoms): 578 s on 16 vCPUs (Intel Xeon).", "PBEsol points that settle a minimum, and its search for lower states, in the DFT code, 3 runs (97 atoms): 1,217 to 1,586 s each on 16 vCPUs (Intel Xeon).", "PBEsol points that settle a saddle, and its search for lower states, in the DFT code, 4 runs (97 atoms): 655 to 1,953 s each on 16 vCPUs (AMD EPYC, Intel Xeon).", "PBEsol single point of a clean slab, with the search for lower states, in the DFT code (96 atoms): 424 s on 16 vCPUs (AMD EPYC).", "PBEsol states of a free atom in the DFT code (1 atoms): 16 s on 8 vCPUs (AMD EPYC).", "PBEsol single points for the adatom's vibrations in the DFT code, 3 runs (97 atoms): 348 to 474 s each on 16 vCPUs (Intel Xeon).", "single point of the clean slab, with no result as it ran out of memory: 866 s on 16 vCPUs (Intel Xeon).", "r²SCAN+rVV10 single point of a clean slab, with the search for lower states, in the DFT code (96 atoms): 972 s on 32 vCPUs (Intel Xeon).", "r²SCAN+rVV10 states of a free atom in the DFT code (1 atoms): 323 s on 8 vCPUs (AMD EPYC).", "r²SCAN+rVV10 points that settle a minimum, and its search for lower states, in the DFT code (97 atoms): 1,709 s on 32 vCPUs (AMD EPYC).", "r²SCAN+rVV10 points that settle a saddle, and its search for lower states, in the DFT code, 3 runs (97 atoms): 1,916 to 4,327 s each on 32 vCPUs (AMD EPYC, Intel Xeon).", "RPBE relaxation of a bulk metal in the DFT code (1 atoms): 7 s on 8 vCPUs (AMD EPYC).", "RPBE relaxation of a clean slab, 2 runs (96 atoms): 254 to 824 s each on 16 vCPUs (AMD EPYC).", "RPBE single point of a clean slab, with the search for lower states, in the DFT code (96 atoms): 613 s on 16 vCPUs (AMD EPYC).", "RPBE states of a free atom in the DFT code (1 atoms): 24 s on 8 vCPUs (AMD EPYC).", "RPBE points that settle a minimum, and its search for lower states, in the DFT code (97 atoms): 2,253 s on 16 vCPUs (Intel Xeon).", "RPBE points that settle a saddle, and its search for lower states, in the DFT code, 3 runs (97 atoms): 788 to 2,713 s each on 16 vCPUs (AMD EPYC, Intel Xeon)."]}